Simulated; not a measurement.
{"formula": "La6Pt5", "space_group": "C2/m", "property": "electric field gradients and quadrupole couplings", "method": {"name": "r²SCAN", "program": "dft", "known_error": "These runs use's own PAW data, which differ from the ground state's."}, "notes": ["The gradients are for atoms at rest. Vzz is the tensor's principal value of largest size. A coupling is the size of eQVzz/h, for the isotope's tabulated quadrupole moment Q (Stone, IAEA, INDC(NDS)-0833, 2021). A site's number counts its element's sites in the structure's order.", "Spin–orbit coupling is left out, which can move the gradients at and beside Pt. In our tests it moved some heavy elements' by next to nothing, and Bi's in Bi₂Se₃ by over half."], "caution": "Some of these results are doubtful; see the notes after them.", "values": {"sites": {"La1": {"Vzz_1e21_V_per_m2": 6.0, "asymmetry": 0.15, "isotope": "139La", "quadrupole_coupling_size_MHz": 29.9, "highest_NQR_line_MHz": 6.39}, "La2": {"Vzz_1e21_V_per_m2": 5.79, "asymmetry": 0.08, "isotope": "139La", "quadrupole_coupling_size_MHz": 28.8, "highest_NQR_line_MHz": 6.17}, "Pt1": {"Vzz_1e21_V_per_m2": 3.71, "asymmetry": 0.12, "Vzz_axis": "towards a neighbouring La"}, "Pt2": {"Vzz_1e21_V_per_m2": 2.37, "asymmetry": 0.97, "Vzz_axis": "at 46° to its shortest bond (to La)"}, "Pt3": {"Vzz_1e21_V_per_m2": 1.18, "asymmetry": 0.91, "Vzz_axis": "at 23° to its shortest bond (to La)"}}}, "structure": {"cell": {"a": 7.364, "b": 12.751, "c": 7.333, "beta": 109.39}, "sites": [["La", "4i", 0.2398, 0, 0.7538], ["La", "8j", 0.2403, 0.1727, 0.2418], ["Pt", "2a", 0, 0, 0], ["Pt", "4g", 0, 0.3379, 0], ["Pt", "4h", 0, 0.1677, 0.5]], "relaxed_in": "r²SCAN", "starting_structure": "a calculated one from the Alexandria database"}, "ground_state": {"method": "r²SCAN", "program": "dft", "energy_above_hull_meV_per_atom": 18, "magnetic_order": "none"}, "notes_on_the_results": {"notes": ["At Pt1, a coarser mesh of k-points changes the gradient by 5%.", "At Pt2, a coarser mesh of k-points changes the gradient by 8%.", "At Pt3, a coarser mesh of k-points changes the gradient by 10%.", "By Löwdin's projections in the DFT code, Pt1's d orbitals hold 9.02 electrons, and dxy + dx²−y² − (dxz + dyz)/2 − dz² is +0.02, with z along the axis of Vzz; Pt2's d orbitals hold 9.02 electrons, and dxy + dx²−y² − (dxz + dyz)/2 − dz² is 0.00, with z along the axis of Vzz; Pt3's d orbitals hold 9.03 electrons, and dxy + dx²−y² − (dxz + dyz)/2 − dz² is 0.00, with z along the axis of Vzz. These counts move charge from anions to cations, so they compare only between sites with like neighbours, and to about 0.03 electron. A positive imbalance makes Vzz more positive, but uneven p orbitals, which aren't counted, often outweigh it.", "The gradient at Pt1, Pt2 and Pt3 is what is left of large parts that cancel.", "At La1 and La2, a coarser mesh of k-points may change the gradient by up to a quarter, or by 0.04 × 10²¹ V/m² where it is small.", "We haven't compared a gradient at Pt1, Pt2 and Pt3 with measurement, so the known error doesn't cover it.", "Where the asymmetry is near 1, Vzz's sign and axis say little."]}, "run_times": {"this_property": ["r²SCAN single point with electric field gradients (11 atoms, 576 k-points): 9.2 min on 4 vCPUs (Intel Xeon).", "r²SCAN single point with electric field gradients on a coarser k-mesh as a check (11 atoms, 288 k-points): 81 s on 4 vCPUs (Intel Xeon).", "r²SCAN single point (11 atoms, 288 k-points): 28 s on 16 vCPUs (AMD EPYC).", "Together these used 50 vCPU-minutes."]}}